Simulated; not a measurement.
{"formula": "TiPd2Pt9", "space_group": "P4/mmm", "property": "optical response and colour of a metal", "method": {"name": "r²SCAN", "program": "dft", "known_error": "In our tests on 21 metals, its reflectance near 633 nm missed the measured one by 4 percentage points in the median, but by 19 to 28 in copper, TiN and AuAl₂, and in an earlier test by 38 in VN."}, "notes": ["The spectrum is that of independent particles, without local fields or spin–orbit coupling. The free electrons' damping isn't calculated, but taken as 0.1 eV. The transitions between bands are smeared by 0.1 eV, and their lifetimes, which would smooth peaks and dips, are left out.", "A reflectance is a flat surface's at normal incidence, and the colour is that of its mirror reflection in daylight. They and ε are means over polarisations. The film is free-standing and has that mean ε, and the sunlight is AM1.5G. The sphere is far smaller than the wavelength, and a value for a range is a mean over photon energy.", "The lowest plasmon is taken as the first energy at which ε₁ rises through zero with an ε₂ under 2, or under 5 if that zero is sharp."], "structure": {"cell": {"a": 3.921, "c": 11.803}, "sites": [["Ti", "1a", 0, 0, 0], ["Pd", "2g", 0, 0, 0.3336], ["Pt", "1c", 0.5, 0.5, 0], ["Pt", "2e", 0, 0.5, 0.5], ["Pt", "2h", 0.5, 0.5, 0.3299], ["Pt", "4i", 0, 0.5, 0.161]], "relaxed_in": "r²SCAN", "starting_structure": "a calculated one from the Alexandria database"}, "values": {"unscreened_plasma_energy_of_free_electrons_eV": 4.66, "least_unscreened_plasma_energy_over_polarisations_eV": 3.5, "polarisation_of_plasmon_and_onset": "across c", "lowest_plasmon_eV": null, "interband_onset_eV": null, "reflectance_percent": {"450 nm": 65, "550 nm": 71, "633 nm": 73, "650 nm": 73}, "permittivity_at_633_nm": {"ε1": -19, "ε2": 28}, "interband_ε2": {"0.5 eV": 152, "0.75 eV": 112, "1 eV": 68, "1.25 eV": 50, "1.5 eV": 41, "2 eV": 27, "3 eV": 15, "5 eV": 5.1}, "plasmonic_quality_−ε1/ε2_at_633_nm": 0.66, "colour_CIELAB": {"L*": 87, "a*": 0, "b*": 5, "C*": 5}, "sunlight_absorbed_by_an_opaque_piece_percent": 26, "daylight_through_a_10_nm_film_percent": 16, "width_of_hyperbolic_range_eV": 0.0, "absorption_of_a_small_sphere_in_water_um2_per_um3": {"400 to 700 nm": 12, "700 to 1350 nm": 2.4}, "mean_interband_ε2_from_800_to_2500_nm": 80}, "ground_state": {"method": "r²SCAN", "program": "dft", "energy_above_hull_meV_per_atom": 17, "magnetic_order": "none"}, "notes_on_the_results": {"notes": ["The free electrons' plasma energy is 4.66 eV (5.1 across c and 3.5 along c). The plasmon is given for light polarised across c, where the crystal conducts best. That polarisation's ε₁ first rises through zero at 7.14 eV, but with an ε₂ of 4.0 that is too damped to count as a plasmon. With such a loss a zero counts only if its width is under a fifth of its energy, and this one's width is more than that energy. That polarisation has no plasmon up to 24 eV.", "For light polarised across c, the ε₂ of the transitions between bands is already over 1 at 0.3 eV, the lowest energy that is looked at, so no onset is given.", "The absorption of a small sphere of it in water has no strong, clear peak between 0.5 and 5 eV, but rises to 103 μm² per μm³ by 5 eV. The sphere's plasmon needs ε₁ near −3.5 and a small ε₂.", "From 7.15 eV to 7.34 eV, ε₁ is negative for one polarisation and positive for another, and that is the widest of several such stretches. But to count as hyperbolic it has to be larger in size than ε₂ in both, and no such range is 0.05 eV wide. Within that stretch it comes nearest at 7.24 eV, where ε is 0.06 + 4.0i across c and −0.18 + 4.0i along c."]}, "run_times": {"this_property": ["r²SCAN single point with independent-particle optics (12 atoms, 324 k-points, 162-point k-mesh for the optics, 223 bands, k·p interpolation between the k-points): 2.9 min on 4 vCPUs (AMD EPYC)."]}}